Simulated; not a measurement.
{"formula": "SiC", "space_group": "P3m1", "property": "vacancy", "of": {"defect": "Si vacancy", "site": ["Si", "1b", "1/3", "2/3", 0.2001], "charge": 0}, "method": {"name": "r²SCAN supercell, relaxed in a fixed cell", "program": "our DFT code", "known_error": "In 25 pure metals the vacancy's energy was 0.3 eV from the measured one on average and up to 1.1 eV off, and five vacancies other than O's in compounds with a gap were 0.2 to 1.1 eV too low; no alloy or metallic compound was checked, and of magnetic compounds only two oxides, whose O vacancies were 0.3 and 0.9 eV too high."}, "notes": ["Those differ slightly, which adds to the error of any difference between the runs, and can by itself fail a check.", "It is in a supercell of 120 atoms that repeats every 10.7 Å.", "In the compound the chemical potential of Si is at most its element's, and wherever it is lower, the vacancy costs less by as much.", "Only the neutral defect was calculated, though in a crystal with a gap a charged one may cost less.", "An element's sites are numbered in the order in which the structure lists them.", "The remaining notes are on the crystal's structure and ground state.", "The gap in r²SCAN is typically 20 to 30% too narrow, by our tests."], "caution": "The crystal's structure or ground state is in some doubt; see the notes after the results.", "structure": {"cell": {"a": 3.078, "c": 12.593}, "sites": [["Si", "1a", 0, 0, 0], ["Si", "1a", 0, 0, 0.4005], ["Si", "1b", "1/3", "2/3", 0.2001], ["Si", "1b", "1/3", "2/3", 0.6005], ["Si", "1c", "2/3", "1/3", 0.8003], ["C", "1a", 0, 0, 0.15], ["C", "1a", 0, 0, 0.5509], ["C", "1b", "1/3", "2/3", 0.3505], ["C", "1b", "1/3", "2/3", 0.7505], ["C", "1c", "2/3", "1/3", 0.9503]], "relaxed_in": "r²SCAN", "starting_structure": "a calculated one from the Materials Project"}, "values": {"formation_energy_with_its_atom_put_in_its_element_eV": 7.59, "the_same_with_no_atom_moved_eV": 8.37, "element_as": "Si (space group Fd-3m)", "change_of_net_moment_muB": 0.0}, "ground_state": {"method": "r²SCAN", "program": "our DFT code", "energy_above_hull_meV_per_atom": 0, "magnetic_order": "none"}, "notes_on_the_results": {"notes": ["Of the sites that DFT relaxed, the cheapest is Si3.", "Relaxing moves the nearest atoms: 4 C by 0.19 Å outwards.", "Some of its spins oppose each other, with up to 0.4 μB on one atom. The crystal's gap in r²SCAN is 2.11 eV, and the vacancy leaves 2.0 empty states in it, about 1.2 eV above the valence band, and 2.0 empty states in it, about 1.7 eV above the valence band.", "A learned potential (PET-OMat) gave DFT its first guesses, and found no other low minimum by pushing the atoms around this vacancy. Also relaxed: Si1, 0.01 eV higher (its largest move is C's 0.19 Å); Si5, 0.01 eV higher (its largest move is C's 0.20 Å); Si2, 0.03 eV higher (its largest move is C's 0.20 Å); Si4, 0.05 eV higher.", "The remaining notes are on the crystal's structure and ground state.", "Another structure of this formula is level with the crystal within the error of its estimate. The estimate rests on a stored DFT result in VASP's r²SCAN, shifted by a fit to the scale of our DFT code's r²SCAN. Only the shift depends on a structure that a learned potential relaxed."]}, "run_times": {"this_property": ["The learned potential PET-OMat, relaxations of a supercell with a vacancy (119 atoms, 5 defect positions): 71 s on 16 vCPUs (AMD EPYC).", "Our DFT code, r²SCAN relaxation in a fixed cell, 16 runs (2×2×2 k-mesh): from 18 s (119 atoms, 5 steps) to 54 s (119 atoms, spin-polarised, 4 steps) on 16 vCPUs, summing to 9.5 min.", "Our DFT code, r²SCAN single point, 2 runs (119 atoms, 2×2×2 k-mesh, spin-polarised): 73 s to 9.5 min each on 16 vCPUs (AMD EPYC).", "Our DFT code, r²SCAN single point, 28 runs (119 atoms, spin-polarised): from 23 s (2×2×2 k-mesh) to 1.7 min (3×3×3 k-mesh) on 16 vCPUs, summing to 20 min.", "Our DFT code, r²SCAN single point, 2 runs (10 atoms): 6 s (96 k-points) and 8 s (324 k-points) on 4 vCPUs (AMD EPYC).", "Together these used 11 vCPU-hours.", "Its runs, timed or not, include those on the perfect crystal, but not any shared ones behind its element's energy."]}}